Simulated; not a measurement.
{"formula": "Mg2GeSe4", "space_group": "Pnma", "property": "the gap in a hybrid that is tuned to an exact condition in this crystal", "method": {"name": "an optimally tuned hybrid, starting from the crystal as relaxed in r²SCAN", "program": "Our DFT code; Quantum ESPRESSO 7.5 and the patched development version 8.0dev_s227 for the tuning; Wannier90 4.0.3", "run_in": "an optimally tuned hybrid with spin–orbit coupling", "in_general": "It is a PBE-based variant of Wing et al.'s hybrid (arXiv:2012.03278). Exact exchange has a share 1/ε∞ at long range. At short range it is tuned until removing an electron from a valence Wannier function costs its level's depth. Elements beyond Ni bring spin–orbit coupling. On 16 simple solids' measured cells, ours missed measured gaps by 0.13 eV on average, 0.4 at worst, allowing for omitted zero-point motion. Quantum ESPRESSO gives the energies, Wannier90 the function, pydefect the images' term and our DFT code the bands. Our own scripts find the share and the function's level and spread, and take spin–orbit coupling and off-mesh edges from a simpler hybrid.", "caveats": ["With r²SCAN's permittivity in place of a hybrid's, this version's gaps lay 0.1 eV under the published method's on average in 16 solids, and 0.3 eV under at most."]}, "notes": ["The crystal as relaxed in r²SCAN was calculated, with no atom moved, in a hybrid based on PBE whose share of exact exchange changes smoothly with the distance between electrons, from one value to another, and is half-way at 1.3 Å. That distance, set by a range parameter of 0.2 per bohr, is held fixed. Quantum ESPRESSO and Wannier90 tuned the share, and our DFT code gave the bands.", "The share at short range was tuned on a Wannier function of the topmost isolated valence bands (11 per formula unit), the one whose mean level was highest in a first trial. Its centre is at Se, and its spread is 2.18 Å²."], "structure": {"cell": {"a": 13.503, "b": 7.856, "c": 6.341}, "sites": [["Mg", "4a", 0, 0, 0], ["Mg", "4c", 0.2312, 0.25, 0.4968], ["Ge", "4c", 0.4116, 0.25, 0.9108], ["Se", "4c", 0.0709, 0.25, 0.748], ["Se", "4c", 0.4073, 0.25, 0.2787], ["Se", "8d", 0.168, 0.5157, 0.2458]], "relaxed_in": "r²SCAN", "starting_structure": "a calculated one from the Materials Project"}, "values": {"band_gap_by_the_optimally_tuned_hybrid_in_eV": 2.91, "excess_of_the_least_direct_gap_over_the_band_gap_by_the_optimally_tuned_hybrid_in_eV": 0.13, "tuned_share_of_exact_exchange_at_short_range_in_%": 35.5, "spread_of_the_Wannier_function_that_it's_tuned_on_in_Å²": 2.18}, "notes_on_the_results": {"notes": ["At long range the share is 16.7%, the inverse of the electronic permittivity, which by perturbation theory in r²SCAN is 5.98, the mean of the principal values 5.63, 5.71 and 6.62.", "In exact theory, taking an electron out of the highest filled level costs just that level's depth. A solid's bands are too spread out to show whether a hybrid obeys this, so it is asked of the function. In a cell of 56 atoms, with 0.30 eV added for the hole's periodic images, taking the electron out cost 0.16 eV more than the depth at a share of 27%, and 0.03 eV more than the depth at a share of 34%. A straight line through those gives the tuned share, 35.5%. An error of a tenth in the images' term would move that by 1.6 points.", "Band gap in the tuned hybrid, with spin–orbit coupling: 2.91 eV, indirect, from Γ to a point near k = (0, 0, 0.33). The least direct gap is 3.05 eV, at a point near k = (0, 0, 0.3). Without the coupling the band gap is 3.04 eV. The change that the coupling makes was found on a coarser k-mesh. Here k is in the reciprocal axes of the conventional cell."]}, "run_times": {"this_calculation": ["Our DFT code, r²SCAN DFPT permittivity and Born charges with their ground state (28 atoms, 24 k-points, further k-points of its own for the field's response): 1.8 min on 16 vCPUs (AMD EPYC).", "pydefect, image-charge correction: 3 s on 4 vCPUs (AMD EPYC).", "Our DFT code, PBE-based global hybrid single point with band energies (28 atoms, 18 k-points, bands at 7 k-points): 4.2 min on 32 vCPUs (AMD EPYC).", "Our DFT code, PBE-based global hybrid single point with band energies (28 atoms, 8 k-points, bands at 6 k-points): 11 min on 16 vCPUs (Intel Xeon).", "Our DFT code, range-separated hybrid single point (28 atoms, 18 k-points): 91 s on 32 vCPUs (AMD EPYC).", "Our DFT code, range-separated hybrid single point (28 atoms, 8 k-points): 2.4 min on 16 vCPUs (AMD EPYC).", "Our DFT code, r²SCAN+SOC single point with band energies (28 atoms, 12 k-points, with a search for the band edges over many further k-points): 30 s on 16 vCPUs (AMD EPYC).", "Our DFT code, PBE-based global hybrid+SOC single point with band energies (28 atoms, 8 k-points, bands at 2 k-points): 11 min on 32 vCPUs (AMD EPYC)."]}}